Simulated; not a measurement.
{"formula": "Sr2MnMoO6", "space_group": "I4/m", "property": "band gap", "method": {"name": "HSE06, without phonons or spin–orbit coupling", "program": "dft", "known_error": "In our tests on 44 magnetic insulators of 3d metals, HSE06 missed the measured gap, mostly an edge of absorption, by 0.7 eV on average, and was usually too wide."}, "notes": ["Whether the gap is direct is judged in the zone of the magnetic cell, which is 4 times as large as the crystal's primitive cell and folds its bands.", "The remaining notes are on the crystal's structure and ground state.", "r²SCAN+U can choose the wrong magnetic order, or give one to a crystal that really has none."], "structure": {"cell": {"a": 5.613, "c": 8.129}, "sites": [["Sr", "4d", 0, 0.5, 0.25], ["Mn", "2a", 0, 0, 0], ["Mo", "2b", 0, 0, 0.5], ["O", "4e", 0, 0, 0.2634], ["O", "8h", 0.2132, 0.3144, 0]], "relaxed_in": "r²SCAN+U (U = 1.7 eV on Mn and 2.7 eV on Mo)", "starting_structure": "a calculated one from the Materials Project"}, "values": {"band_gap_eV": 1.83, "gap_type": "indirect", "least_direct_gap_eV": 1.95, "sizes_of_the_largest_moments_within_atomic_spheres_μB": {"Mn": 4.16}}, "measured": ["Measured on Sr2MnMoO6 (P21/c): ordered moment 4.17 μB (for Mn, 1.8 K, neutron powder diffraction)."], "ground_state": {"method": "r²SCAN+U", "program": "dft", "energy_above_hull_meV_per_atom": 0, "band_gap_eV": 1.05, "magnetic_order": "antiferromagnetic"}, "notes_on_the_results": {"notes": ["The remaining notes are on the crystal's structure and ground state.", "The crystal's relaxation began in space group P4/m with 20 atoms in the primitive cell, and ended within 0.03 Å of the higher symmetry of space group I4/m."]}, "run_times": {"this_property": ["HSE06 single point with band energies (40 atoms, 18 k-points, bands at 8 k-points, spin-polarised): 1.8 min on 32 vCPUs (Intel Xeon)."]}}